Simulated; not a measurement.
{"formula": "Ba2LaTaO6", "space_group": "R-3", "property": "lattice thermal conductivity", "of": {"temperature_K": 300}, "method": {"name": "the phonons' Boltzmann equation by relaxation times, with three-phonon and isotope scattering, and wave-like tunnelling between branches, on forces from r²SCAN", "program": "The DFT code and phono3py 4.13, with our own scripts for the force constants", "known_error": "In our tests near 300 K, some in PBEsol, crystals that were too anharmonic for this method or had imaginary modes came out at 0.3 to 4 times the measured value."}, "notes": ["The crystal is taken as perfectly ordered, and any mixing of its elements on one kind of site, as in a solid solution, would usually lower the conductivity, and greatly if their masses differ widely.", "Wavevectors q are in the reciprocal axes of the conventional cell.", "The values leave out spin–orbit coupling.", "The remaining notes are on the crystal's structure and ground state.", "In a wide-gap oxide of Ti, V, Nb, Ta, Mo or W, the gap in r²SCAN is typically 0 to 15% below the measured edge of absorption, by our tests."], "caution": "Some of these results are doubtful; see the notes after them.", "values": {"conductivity_W_per_m_K": null}, "structure": {"cell": {"a": 6.156, "c": 14.806}, "sites": [["Ba", "6c", 0, 0, 0.2525], ["La", "3a", 0, 0, 0], ["Ta", "3b", 0, 0, 0.5], ["O", "18f", 0.034, 0.4571, 0.2444]], "relaxed_in": "r²SCAN", "starting_structure": "a calculated one from the Materials Project"}, "ground_state": {"method": "r²SCAN", "program": "dft", "energy_above_hull_meV_per_atom": 0, "magnetic_order": "none"}, "notes_on_the_results": {"notes": ["The conductivity isn't settled, since the fitted force constants give imaginary phonons, among them a long sound wave of 10i cm⁻¹ at q = (1/9, 0, 0) (in the Brillouin zone of R-3), with 37% of its kinetic energy on Ba, 31% on O, 17% on Ta and 15% on La, which may be the fit's error or a real instability.", "With the imaginary modes simply left out, phono3py gives 0.97 W/(m K) at 300 K, as a mean over directions, with principal values from 0.91 to 0.99. That is by relaxation times and tunnelling, and without four-phonon scattering. It may be far off, and counts as no value. In our test in DFT, five real crystals with modes of up to 110i cm⁻¹ came out at 0.3 to 1.9 times their measured conductivities.", "A separate calculation of its harmonic spectrum, by frozen waves, found no imaginary mode at its own wavevectors."]}, "run_times": {"this_property": ["Drawing of randomly displaced supercells: 1 s on 4 vCPUs (Intel Xeon).", "r²SCAN single point, 124 runs: from 11 s (30 atoms, 2×2×2 k-mesh) to 40 s (40 atoms, 2×2×2 k-mesh) on 4 vCPUs (AMD EPYC), summing to 42 min.", "r²SCAN single point, 22 runs (50 atoms): from 9 s to 16 s (both of those: 2×2×2 k-mesh) on 16 vCPUs (AMD EPYC), summing to 4.4 min.", "r²SCAN DFPT permittivity and Born charges with their ground state (10 atoms, 4×4×4 k-mesh, further k-points of its own for the field's response): 10 s on 16 vCPUs (AMD EPYC).", "phono3py, harmonic phonons, after a fit of force constants to given forces (10 atoms, 1,215 q-points): 43 s on 16 vCPUs (Intel Xeon).", "phono3py, phonon Boltzmann transport by relaxation times with three-phonon scattering, after a fit of force constants to given forces (10 atoms, 1,215 q-points): 3.4 min on 16 vCPUs (AMD EPYC).", "Together these used 5.1 vCPU-hours."]}}